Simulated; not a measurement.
{"formula": "Y4AsTe2Se", "space_group": "P2/m", "property": "optical response and colour of a metal", "method": {"name": "r²SCAN+rVV10", "program": "dft", "known_error": "In our tests on 21 metals, its reflectance near 633 nm missed the measured one by 4 percentage points in the median, but by 19 to 28 in copper, TiN and AuAl₂, and in an earlier test by 38 in VN."}, "notes": ["The spectrum is that of independent particles, without local fields or spin–orbit coupling. The free electrons' damping isn't calculated, but taken as 0.1 eV. The transitions between bands are smeared by 0.1 eV, and their lifetimes, which would smooth peaks and dips, are left out.", "A reflectance is a flat surface's at normal incidence, and the colour is that of its mirror reflection in daylight. They and ε are means over polarisations. The film is free-standing and has that mean ε, and the sunlight is AM1.5G. The sphere is far smaller than the wavelength, and a value for a range is a mean over photon energy. The dip is the lowest clear local minimum from 390 to 750 nm, and its place is only rough.", "The lowest plasmon is taken as the first energy at which ε₁ rises through zero with an ε₂ under 2, or under 5 if that zero is sharp. The strongest peak of energy loss can lie far higher. Over 8 eV ε₁ often grazes zero, so the plasmon can be many eV wide, and another zero could have counted. Its energy hasn't been tested against measurement."], "values": {"unscreened_plasma_energy_of_free_electrons_eV": 3.5, "least_unscreened_plasma_energy_over_polarisations_eV": 2.69, "polarisation_of_plasmon_and_onset": "in the direction in which the crystal conducts best", "lowest_plasmon_eV": 16.37, "interband_onset_eV": null, "reflectance_percent": {"450 nm": 21, "550 nm": 22, "633 nm": 29, "650 nm": 34}, "permittivity_at_633_nm": {"ε1": -0.13, "ε2": 5.0}, "dip_in_reflectance": {"wavelength_nm": 470, "reflectance_percent": 21}, "interband_ε2": {"0.5 eV": 61, "0.75 eV": 15, "1 eV": 5.7, "1.25 eV": 8.4, "1.5 eV": 13, "2 eV": 4.6, "3 eV": 4.2, "5 eV": 9.2}, "plasmonic_quality_−ε1/ε2_at_633_nm": 0.03, "colour_CIELAB": {"L*": 55, "a*": 6, "b*": 2, "C*": 7}, "sunlight_absorbed_by_an_opaque_piece_percent": 54, "daylight_through_a_10_nm_film_percent": 64, "width_of_hyperbolic_range_eV": 0.52, "absorption_of_a_small_sphere_in_water_um2_per_um3": {"400 to 700 nm": 19, "700 to 1350 nm": 15}, "mean_interband_ε2_from_800_to_2500_nm": 16}, "structure": {"cell": {"a": 7.226, "b": 4.181, "c": 7.419, "beta": 109.01}, "sites": [["Y", "2m", 0.255, 0, 0.7829], ["Y", "2n", 0.2332, 0.5, 0.216], ["As", "1a", 0, 0, 0], ["Te", "1f", 0, 0.5, 0.5], ["Te", "1g", 0.5, 0, 0.5], ["Se", "1e", 0.5, 0.5, 0]], "relaxed_in": "r²SCAN+rVV10", "starting_structure": "a calculated one from the Alexandria database"}, "ground_state": {"method": "r²SCAN+rVV10", "program": "dft", "energy_above_hull_meV_per_atom": 18, "magnetic_order": "none"}, "notes_on_the_results": {"notes": ["The free electrons' plasma energy is 3.50 eV (3.9 along a, 3.8 along b and 2.7 perpendicular to the ab plane). The plasmon is given for light polarised in the direction in which the crystal conducts best. That polarisation's ε₁ first rises through zero at 1.95 eV, but with an ε₂ of 2.6 that is too damped to count as a plasmon. With such a loss a zero counts only if its width is under a fifth of its energy, and this one's width is 0.42 eV. The lowest zero that is sharp, or has little loss, is the plasmon at 16.37 eV.", "Up to 8 eV, the mean ε₂ of the transitions between bands has local peaks of 65 at 0.4 eV, 15 at 1.4 eV and 9.4 at 4.6 eV. For light polarised in the direction in which the crystal conducts best, the ε₂ of the transitions between bands is already over 1 at 0.3 eV, the lowest energy that is looked at, so no onset is given. A clear window, in which it stays under 1 just above the plasmon, is looked for only where the plasmon lies under 5 eV.", "At 633 nm, by axis, ε is −0.60 + 9.2i along c, 0.10 + 2.7i along b and 0.10 + 3.1i perpendicular to the bc plane. Depending on the polarisation, the reflectance runs from 22 to 43%, a contrast of 21 points.", "Between 0.5 and 5 eV, a small sphere of it in water absorbs with its most prominent peak at 1.75 eV, where its cross-section for each volume is 39 μm² per μm³ and ε is −2.6 + 3.3i for the polarisation that absorbs most. The sphere's plasmon needs ε₁ near −3.5 and a small ε₂.", "From 0.79 eV to 1.31 eV the crystal is hyperbolic: ε₁ is negative for one polarisation and positive for another, and in both larger in size than ε₂. The loss matters least at 1.00 eV, where ε is −23 + 7.6i along b and 14 + 3.7i perpendicular to the ab plane. Its lower end is set by the positive ε₁, and just beyond it ε is 4.1 + 4.4i perpendicular to the ab plane. Its upper end is set by the positive ε₁, and just beyond it ε is 26 + 26i perpendicular to the ab plane."]}, "run_times": {"this_property": ["r²SCAN+rVV10 single point with independent-particle optics (8 atoms, 294 k-points, 147-point k-mesh for the optics, 133 bands, k·p interpolation between the k-points): 44 s on 16 vCPUs (AMD EPYC)."]}}